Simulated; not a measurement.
{"material": "amorphous SiO₂/largely crystalline HfO₂ with an oxide layer of Pr, at 10.9×10¹⁴ cations/cm²", "family": "thinner and thicker dipole layers between amorphous silica and largely crystalline hafnia", "design": {"dopant": "Pr", "codopant": null, "share": 50, "cations": 12}, "added_cations_1e14_per_cm2": {"Pr": 10.88}, "method": "Learned potentials made this structure. NEP89 quenched the two films, and PET-MAD relaxed them, and then, with every mass set to 25 u, melted the middle of the stack at 5000 K, held it at 3200 K for 4.5 ps, cooled it to 1400 K in 9 ps and then to 100 K, and relaxed it. r²SCAN in our DFT code at 500 eV (PAW, Γ point, dipole correction) then relaxed it for up to 12 steps, towards 0.12 eV/Å. Atoms tagged 0 stayed where the potentials put them, and those tagged 2 moved as one body. The undoped stacks' and crystalline oxides' values were calculated beforehand in our DFT code, with the same PAW files. A threshold shift is the vacuum step of a blank, which is the same stack with a layer of HfO₂, less this stack's. The learned potential is poor for open 4f shells, so it melted La in place of Pr, and only the DFT relaxation tells the two apart. There Pr is trivalent, with its 4f electrons held in the core, so their levels are left out of the gap. The blank's layer has as many cations as this one. What HSE06 adds to the blank is taken from a blank with eight. No cell was tested for whether bonds still join the silica to the hafnia.", "check_against_measurements": "At this dose the method failed its check. With La, Al and Y, mean shifts from the blank were 0.37 V off, where predicting no shift gives 0.29, though the three came out in the measured order. From the stack with no layer, which wasn't the check's zero, they were 0.20 V off. The measured values were interpolated or scaled from other doses, and the other elements and quantities are unchecked at this one. No measured shift was compared for Pr.", "limits": "There is no silicon channel, gate metal or fixed charge, and the layer was put at the interface by hand. The potentials have no explicit long-range electrostatics. PET-MAD's energies favour large dipoles more than r²SCAN's do, so it probably exaggerates differences between layers. The slab's free faces can set its gap. The melt's height is fixed by an assumed volume for each oxide, which the added thickness mostly repeats.", "note": "This is one small glass. Its step scatters from glass to glass by 0.6 to 1.2 V, depending on the layer, so only the mean of many is a prediction. A state's shares are as our DFT code divides it among the atoms, and another division would give other shares.", "caution": "Some of these results are doubtful; see the notes after them.", "zero_of_the_shifts": "The blank only adds HfO₂ to HfO₂, which should shift nothing, yet its vacuum step lies 0.41 ± 0.05 V from that of the stack with no layer, for an unknown cause. So the zero of these shifts is unsure by about that much, and those from the blank were mostly more negative than the measured ones.", "threshold_shift_of_all_cells_V": {"mean": -0.858, "standard_error": 0.08, "cells": 127, "mean_from_the_stack_with_no_layer": -0.445}, "r2SCAN": {"vacuum_step_hafnia_less_silica_eV": -0.013, "slab_gap_eV": 4.165, "highest_filled_state_shares": {"Si": 0.0, "O": 0.95, "Hf": 0.05, "Pr": 0.01}, "lowest_empty_state_shares": {"Si": 0.07, "O": 0.51, "Hf": 0.02, "Pr": 0.4}, "threshold_shift_V": -1.784, "largest_force_left_eV_per_angstrom": 0.129, "dopants": {"Pr": {"effective_coordination_number": 5.85, "oxygen_bond_angstrom": 2.435, "share_of_its_oxygens_on_Si": 0.53, "share_of_its_oxygens_on_Hf": 0.53}}, "Si_O_Si_bridges": 38, "oxygens_on_one_Si": 20, "O_O_bonds": 0}, "structure_from_the_learned_potentials": {"cell_angstrom": [10.5, 10.5, 31.0], "elements": "Si O Si O O O O Si Si Si O Si Si O O O O O Si O O O Si Si O O Si O O Si Si O Si O O O O O Si O O Si O O O O O Si Si O O O O Si Si O O O O O O Si Si O O O O Si O Si O O O Hf Hf O Hf Hf O Hf Hf O O O O O O O O O Hf Hf Hf O O O O O O O Hf Hf Hf Hf O O O O Hf O O O Hf O O Hf O O O O O Hf O O O O O Hf O O O O Hf O Hf Hf Hf Hf O O O O O Hf O Pr Pr O O O O Pr O O Pr O Pr O O O Pr Pr O O O Pr O Pr O O Pr Pr O Pr", "tags": "111110010000110110011101010101100001001110000101001011000001110010111011222111211211211111222111121211121212111112122212112122121112111112111221111111111111111111111111111111", "positions_angstrom": [[6.475, 6.706, 9.811], [0.301, 10.367, 12.261], [2.983, 2.425, 14.565], [0.499, 9.166, 14.923], [7.267, 0.342, 9.916], [4.228, 0.771, 6.113], [3.615, 0.023, 8.467], [0.147, 5.211, 9.741], [8.544, 1.323, 6.228], [1.654, 8.799, 6.733], [7.317, 7.693, 6.21], [6.32, 3.353, 6.265], [6.541, 4.054, 16.306], [7.204, 3.123, 10.14], [10.498, 6.438, 8.654], [4.873, 6.733, 9.593], [3.251, 5.302, 11.026], [3.289, 8.769, 6.564], [4.272, 9.977, 7.082], [6.995, 8.071, 10.461], [10.496, 2.371, 11.439], [9.948, 0.864, 16.165], [1.027, 1.058, 5.944], [5.816, 2.855, 9.345], [3.034, 5.487, 8.13], [5.228, 1.7, 10.389], [7.544, 6.204, 6.852], [6.829, 5.536, 10.919], [8.376, 9.32, 8.093], [6.417, 0.834, 11.203], [8.451, 4.563, 14.067], [3.107, 3.1, 7.239], [0.102, 6.146, 7.074], [7.594, 2.522, 5.68], [7.888, 10.376, 5.813], [7.232, 9.981, 15.298], [9.104, 5.886, 6.545], [1.35, 9.315, 8.274], [7.951, 4.329, 10.886], [9.851, 0.139, 9.898], [0.479, 5.8, 11.19], [2.081, 4.222, 7.774], [1.308, 1.248, 7.55], [0.946, 4.78, 6.767], [2.177, 1.953, 5.166], [5.479, 5.202, 15.974], [8.712, 1.345, 7.873], [6.684, 8.61, 11.991], [7.343, 9.203, 6.813], [6.665, 4.953, 6.272], [0.493, 5.018, 17.611], [1.139, 9.95, 5.686], [5.674, 9.95, 11.782], [3.892, 5.424, 9.55], [8.544, 0.18, 8.997], [5.803, 9.532, 7.205], [6.145, 2.661, 7.743], [0.892, 7.412, 6.424], [7.179, 6.339, 8.431], [7.262, 1.397, 12.42], [9.159, 4.6, 9.88], [0.284, 0.878, 11.006], [2.012, 0.276, 8.661], [4.918, 3.121, 5.428], [1.198, 4.052, 9.174], [10.025, 1.533, 5.584], [1.787, 0.726, 10.21], [0.336, 9.996, 16.361], [4.835, 4.108, 9.408], [3.613, 2.255, 5.939], [8.117, 8.975, 12.648], [5.831, 7.506, 12.795], [2.182, 9.652, 23.985], [9.188, 7.981, 25.116], [0.449, 5.544, 23.507], [0.358, 6.406, 21.61], [9.202, 2.659, 22.898], [2.38, 7.94, 14.529], [9.198, 4.555, 24.013], [3.777, 4.841, 20.008], [5.835, 7.933, 21.31], [7.439, 6.736, 25.243], [3.793, 6.027, 18.458], [7.368, 1.108, 22.706], [5.686, 1.589, 24.69], [7.556, 4.397, 17.551], [9.245, 1.749, 20.992], [7.55, 8.91, 21.809], [0.576, 9.11, 21.584], [5.614, 1.828, 20.845], [3.929, 0.253, 24.522], [7.43, 0.253, 24.534], [5.686, 7.989, 25.109], [1.865, 4.503, 20.26], [5.865, 4.311, 19.747], [0.817, 6.566, 13.981], [2.297, 1.678, 21.019], [3.941, 9.175, 25.826], [2.78, 2.362, 16.211], [9.189, 1.585, 24.706], [0.484, 0.575, 20.68], [2.459, 1.449, 18.112], [4.005, 0.327, 20.736], [3.949, 5.548, 23.506], [3.645, 3.205, 18.659], [2.188, 1.589, 24.688], [3.942, 6.291, 21.497], [2.177, 7.082, 23.309], [7.503, 5.583, 19.549], [3.956, 3.685, 22.3], [9.168, 9.844, 20.092], [4.052, 1.057, 22.701], [2.172, 2.647, 22.852], [5.699, 4.561, 24.003], [9.186, 4.407, 19.686], [0.428, 0.251, 24.533], [5.679, 7.081, 23.303], [3.938, 6.734, 25.246], [9.125, 7.049, 19.583], [0.434, 9.171, 25.834], [7.895, 7.185, 16.851], [7.555, 0.445, 20.784], [7.428, 9.174, 25.834], [10.033, 8.931, 17.292], [2.198, 4.559, 24.004], [0.439, 6.73, 25.252], [7.44, 3.612, 22.481], [7.454, 5.545, 23.505], [0.438, 3.637, 22.503], [7.321, 3.686, 14.893], [2.086, 7.257, 16.462], [5.687, 9.654, 23.974], [5.66, 2.465, 18.863], [3.852, 8.887, 21.424], [0.39, 5.576, 19.568], [9.31, 8.007, 21.362], [5.693, 2.654, 22.893], [2.185, 7.984, 25.114], [1.675, 7.276, 19.564], [6.301, 7.264, 19.482], [0.473, 1.11, 22.711], [9.191, 7.078, 23.308], [9.182, 9.648, 23.988], [2.109, 7.816, 21.401], [5.846, 2.651, 16.785], [3.102, 0.02, 12.564], [3.067, 5.032, 16.546], [1.861, 10.337, 16.949], [2.318, 10.203, 19.603], [3.857, 6.6, 14.512], [0.635, 1.689, 18.876], [0.9, 4.04, 12.825], [8.246, 6.135, 14.293], [7.395, 6.197, 21.532], [7.742, 8.958, 18.093], [4.381, 0.793, 18.556], [10.483, 7.91, 12.283], [5.341, 8.812, 17.011], [9.882, 4.027, 14.58], [3.671, 9.509, 14.591], [6.261, 7.51, 15.256], [4.642, 5.414, 12.842], [7.411, 1.354, 18.849], [3.03, 4.029, 14.179], [1.792, 1.829, 13.655], [10.065, 6.738, 16.111], [2.208, 8.43, 12.541], [5.239, 0.383, 15.84], [8.378, 4.179, 12.442], [4.328, 1.681, 14.063], [3.269, 8.391, 18.096], [9.361, 2.753, 17.898], [5.844, 9.814, 20.282], [8.809, 0.483, 13.916]]}, "structure_after_r2SCAN": {"cell_angstrom": [10.5, 10.5, 31.0], "elements": "Si O Si O O O O Si Si Si O Si Si O O O O O Si O O O Si Si O O Si O O Si Si O Si O O O O O Si O O Si O O O O O Si Si O O O O Si Si O O O O O O Si Si O O O O Si O Si O O O Hf Hf O Hf Hf O Hf Hf O O O O O O O O O Hf Hf Hf O O O O O O O Hf Hf Hf Hf O O O O Hf O O O Hf O O Hf O O O O O Hf O O O O O Hf O O O O Hf O Hf Hf Hf Hf O O O O O Hf O Pr Pr O O O O Pr O O Pr O Pr O O O Pr Pr O O O Pr O Pr O O Pr Pr O Pr", "tags": "111110010000110110011101010101100001001110000101001011000001110010111011222111211211211111222111121211121212111112122212112122121112111112111221111111111111111111111111111111", "positions_angstrom": [[6.469, 6.686, 9.811], [0.343, 10.476, 12.178], [3.2, 2.508, 14.266], [0.67, 9.315, 14.613], [7.289, 0.342, 9.931], [4.228, 0.771, 6.113], [3.615, 0.023, 8.467], [0.093, 5.18, 9.682], [8.544, 1.323, 6.228], [1.654, 8.799, 6.733], [7.317, 7.693, 6.21], [6.32, 3.353, 6.265], [6.728, 3.761, 15.796], [7.186, 3.082, 10.158], [10.498, 6.438, 8.654], [4.861, 6.679, 9.65], [3.222, 5.206, 11.046], [3.289, 8.769, 6.564], [4.272, 9.977, 7.082], [6.988, 8.055, 10.433], [10.484, 2.478, 11.301], [10.145, 0.986, 15.875], [1.027, 1.058, 5.944], [5.803, 2.818, 9.356], [3.034, 5.487, 8.13], [5.242, 1.646, 10.422], [7.544, 6.204, 6.852], [6.853, 5.502, 10.89], [8.376, 9.32, 8.093], [6.487, 0.835, 11.244], [8.814, 4.495, 13.943], [3.107, 3.1, 7.239], [0.102, 6.146, 7.074], [7.594, 2.522, 5.68], [7.888, 10.376, 5.813], [7.606, 9.769, 15.214], [9.104, 5.886, 6.545], [1.35, 9.315, 8.274], [7.991, 4.297, 10.827], [9.892, 0.175, 9.841], [0.383, 5.835, 11.094], [2.081, 4.222, 7.774], [1.308, 1.248, 7.55], [0.946, 4.78, 6.767], [2.177, 1.953, 5.166], [5.793, 4.874, 15.118], [8.712, 1.345, 7.873], [6.862, 8.601, 11.984], [7.343, 9.203, 6.813], [6.665, 4.953, 6.272], [0.842, 5.236, 17.168], [1.139, 9.95, 5.686], [5.803, 9.924, 11.834], [3.866, 5.38, 9.578], [8.544, 0.18, 8.997], [5.803, 9.532, 7.205], [6.145, 2.661, 7.743], [0.892, 7.412, 6.424], [7.179, 6.339, 8.431], [7.318, 1.423, 12.45], [9.113, 4.553, 9.718], [0.301, 0.983, 10.936], [2.012, 0.276, 8.661], [4.918, 3.121, 5.428], [1.191, 4.042, 9.162], [10.025, 1.533, 5.584], [1.819, 0.808, 10.172], [0.56, 10.132, 16.065], [4.804, 4.055, 9.414], [3.613, 2.255, 5.939], [8.35, 9.006, 12.449], [6.129, 7.496, 12.883], [2.545, 9.884, 23.508], [9.551, 8.212, 24.638], [0.812, 5.776, 23.03], [0.722, 6.592, 21.14], [9.556, 2.9, 22.426], [2.56, 8.038, 14.214], [9.56, 4.786, 23.535], [4.149, 5.215, 19.441], [6.188, 8.196, 20.906], [7.802, 6.967, 24.766], [4.259, 6.275, 17.791], [7.727, 1.376, 22.254], [6.049, 1.82, 24.212], [7.392, 4.162, 17.25], [9.575, 1.977, 20.52], [7.893, 9.204, 21.399], [0.857, 9.284, 21.148], [5.993, 2.068, 20.374], [4.292, 0.485, 24.045], [7.793, 0.484, 24.056], [6.048, 8.221, 24.631], [2.25, 4.672, 19.705], [6.142, 4.605, 19.404], [0.976, 6.7, 13.723], [2.67, 1.912, 20.447], [4.304, 9.407, 25.348], [2.907, 2.508, 15.88], [9.552, 1.816, 24.228], [0.791, 0.722, 20.236], [2.762, 1.69, 17.796], [4.359, 0.529, 20.29], [4.312, 5.779, 23.028], [4.019, 3.496, 18.123], [2.551, 1.82, 24.21], [4.285, 6.523, 21.026], [2.54, 7.313, 22.831], [7.796, 5.885, 18.889], [4.31, 3.907, 21.864], [9.462, 10.057, 19.618], [4.387, 1.304, 22.224], [2.547, 2.871, 22.338], [6.062, 4.793, 23.525], [9.439, 4.633, 19.093], [0.791, 0.482, 24.055], [6.042, 7.312, 22.826], [4.301, 6.965, 24.769], [9.525, 7.253, 19.14], [0.797, 9.402, 25.356], [8.042, 6.88, 16.998], [7.881, 0.682, 20.356], [7.791, 9.405, 25.356], [10.212, 9.052, 16.95], [2.561, 4.79, 23.526], [0.802, 6.961, 24.775], [7.807, 3.864, 22.01], [7.817, 5.777, 23.028], [0.799, 3.866, 22.004], [7.941, 3.344, 14.778], [2.157, 7.448, 16.124], [6.05, 9.885, 23.496], [5.997, 2.764, 18.418], [4.219, 9.116, 21.035], [0.699, 5.72, 19.181], [9.583, 8.18, 20.91], [6.056, 2.906, 22.42], [2.548, 8.216, 24.636], [2.126, 7.359, 19.148], [6.581, 7.544, 19.095], [0.856, 1.328, 22.218], [9.554, 7.309, 22.83], [9.545, 9.88, 23.51], [2.455, 8.081, 20.948], [5.954, 2.431, 16.27], [3.289, 0.14, 12.289], [3.078, 5.14, 16.201], [2.059, 10.499, 16.654], [2.6, 10.285, 19.278], [4.038, 6.684, 14.408], [0.896, 1.829, 18.457], [1.243, 4.139, 12.505], [8.435, 6.0, 14.346], [7.82, 6.512, 21.055], [7.946, 9.162, 17.743], [4.64, 1.011, 18.21], [10.636, 8.023, 12.066], [5.562, 8.888, 16.726], [10.326, 4.119, 14.293], [3.782, 9.631, 14.329], [6.415, 7.261, 15.304], [4.907, 5.397, 12.786], [7.716, 1.5, 18.373], [3.215, 4.121, 13.898], [2.051, 1.925, 13.283], [10.293, 6.902, 15.856], [2.372, 8.542, 12.219], [5.538, 0.298, 15.386], [8.479, 4.203, 12.348], [4.546, 1.778, 13.759], [3.42, 8.617, 17.647], [9.549, 2.793, 17.56], [6.206, 10.046, 19.825], [9.051, 0.486, 13.789]]}, "notes_on_the_results": {"known_limit": "Where our DFT code holds a lanthanide's 4f shell in the core, it uses pslibrary's PAW files with an added f projector. That projector was set by agreement with VASP, so a repeat in VASP isn't wholly independent. "}, "run_times": ["melt and quench of 2 cells with the learned potential PET-MAD, 64 runs (174 atoms): 2,315 to 6,805 s each on 4 vCPUs (AMD EPYC, Intel Xeon).", "r²SCAN relaxation in our DFT code, 128 runs (174 atoms): 188 to 1,014 s each on 16 vCPUs (AMD EPYC, Intel Xeon).", "HSE06 single point in our DFT code, 4 runs (174 atoms): 614 to 946 s each on 16 vCPUs (AMD EPYC, Intel Xeon)."]}